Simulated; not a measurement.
{"formula": "CuPO4", "space_group": "I-4", "property": "Bader charges", "method": {"name": "r²SCAN, with Bader's analysis of the density", "program": "our DFT code", "known_error": "In our tests on over 100 crystals, our DFT code's and VASP's mean charges of an element differed by 0.01 e in the median, and by about 0.3 e at most, in perchlorates, where our DFT code's match a calculation with all the electrons."}, "notes": ["A Bader charge is not an oxidation state: in a salt it's usually smaller, and in an alloy it also counts how the atoms share the space.", "Our own script averages the atoms' charges, and gives any maximum of the density on a bond between two like atoms of a non-metal or metalloid to those atoms.", "The remaining notes are on the crystal's structure and ground state.", "In our tests on oxides and fluorides of Cu or Ag that is beyond divalent, the gap in r²SCAN was typically 45 to 65% narrower than HSE06's, which may itself be too wide."], "caution": "The crystal's structure or ground state is in some doubt; see the notes after the results.", "values": {"mean_charges_e": {"Cu": 1.42, "P": 3.86, "O": -1.32}, "mean_basin_volumes_Å3": {"Cu": 11.1, "P": 2.8, "O": 14.3}}, "structure": {"cell": {"a": 5.513, "c": 4.678}, "sites": [["Cu", "2a", 0, 0, 0], ["P", "2c", 0, 0.5, 0.25], ["O", "8g", 0.1219, 0.3052, 0.0619]], "relaxed_in": "r²SCAN", "starting_structure": "a calculated one from the Materials Project"}, "ground_state": {"method": "r²SCAN", "program": "our DFT code", "energy_above_hull_meV_per_atom": 137, "magnetic_order": "none"}, "notes_on_the_results": {"notes": ["The remaining notes are on the crystal's structure and ground state.", "Another structure of this formula, one built by analogy with a form of AuPO₄, in space group C2/c, lies 64 meV per atom below the crystal."]}, "run_times": {"this_property": ["Our DFT code, r²SCAN single point with Bader charges (6 atoms, 500 k-points): 13 s on 4 vCPUs (AMD EPYC)."]}}